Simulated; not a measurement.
{"formula": "ZnSe", "space_group": "F-43m", "property": "a dopant's or impurity's charge states, levels and formation energy", "of": {"defect": "C on Se's site"}, "series": ["Guests on Se's site in ZnSe (F-43m)", "C on Se's site in different crystals"], "results": {"r²SCAN": {"method": {"name": "r²SCAN supercell at one k-point, searched from several starting structures in PBEsol, corrected for its size, and set against HSE06's band edges, with the energies of the states that are stable or nearly so from a larger supercell of 128 atoms", "program": "VASP 6.6.1 for the supercells and the alignment of the band edges, and our DFT code for the host's permittivities, gap in HSE06 and competing phases, with our own scripts for the search, the relaxations and the size correction", "known_error": "As it's run here, against 16 measured levels of s and p elements on a site (12 in Si or Ge), this method was 0.09 eV off on average, or 7% of the gap (34% at worst), where guessing mid-gap is 31% off. That passed our mark. It gave no value for 2 more. The tests of the method as it's run here weren't blind: the calculation, and our rules for which values count, were refined after results on those cases had been seen, though nothing was fitted to them. Formation energies were checked only for 8 interstitial 3d metals in Si, and were 0.43 eV (16%) from measured ones on average, and mostly too low.", "formation_energies": "They are VASP's, all raised by 0.01 eV, which is our DFT code's difference from it on single points at a charge of −1, each with its own elements. That is because VASP's PAW files here are lighter."}, "values": {"host_band_gap_in_HSE06_eV": 2.42, "stable_charges": [0, -1, -2], "further_charges_may_be_stable": true, "transition_levels": [{"charges": "0/-1", "above_valence_band_eV": 0.22, "below_conduction_band_eV": 2.2, "kind": "probably a shallow acceptor"}, {"charges": "-1/-2", "above_valence_band_eV": 1.29, "below_conduction_band_eV": 1.13}], "formation_energy_with_fermi_level_at_valence_band_top_eV": {"0": 4.8, "-1": 5.01, "-2": 6.31}, "formation_energy_with_fermi_level_in_mid_gap_eV": 3.8, "growth_for_these_energies": {"favours_the_defect": "most", "chemical_potentials_from_elements_at_0_K_eV": {"C": 0.0, "Se": -1.7}, "in_equilibrium_with": ["elemental C", "elemental Zn"]}, "unpaired_electrons": {"0": 2, "-1": 1, "-2": 0}, "capture_of_a_carrier": {"charge_before": -2, "captures": "hole", "zero_phonon_line_eV": 1.29, "relaxation_energy_eV": 0.28, "mean_phonon_energy_meV": null, "huang_rhys_factor": null, "classical_barrier_to_nonradiative_capture_eV": 0.94, "emission_peak_if_radiative_eV": 1.02, "emission_width_at_300_K_eV": null}}, "bader_charges": {"method": "Bader's partition of r²SCAN's density in our DFT code, on VASP's structures and spins, in units of e. They are usually much smaller than formal charges.", "by_the_cell's_charge": {"0": {"guest": -1.14, "atom_that_it_replaces": -0.84, "nearest_neighbours": [{"element": "Zn", "count": 4, "mean_charge": 0.85, "in_the_perfect_crystal": 0.84}]}, "−1": {"guest": -1.23, "atom_that_it_replaces": -0.84, "nearest_neighbours": [{"element": "Zn", "count": 4, "mean_charge": 0.83, "in_the_perfect_crystal": 0.84}]}, "−2": {"guest": -1.37, "atom_that_it_replaces": -0.84, "nearest_neighbours": [{"element": "Zn", "count": 4, "mean_charge": 0.8, "in_the_perfect_crystal": 0.84}]}}}, "second_code": {"method": "Our DFT code repeated the stable states in r²SCAN as single points on VASP's structures and spins, with its own PAW files and its own energies of the elements. It then searched each for a lower electronic state, with the spin free and the atoms held. The structures, the band edges, any change in a larger supercell and any hydrogen-like estimate are taken from the first calculation, so those aren't checked.", "levels_above_valence_band": {"(0/−1)": {"VASP_eV": 0.22, "dft_eV": 0.21, "difference_as_percent_of_the_gap": -0.2}, "(−1/−2)": {"VASP_eV": 1.29, "dft_eV": 1.27, "difference_as_percent_of_the_gap": -1.1}}, "formation_energy_from_the_elements_in_mid_gap": {"VASP_eV": 5.5, "dft_eV": 5.51, "difference_as_percent": 0.1}, "search_by_charge": {"0": "It found no state more than 0.05 eV lower.", "−1": "It found no state more than 0.05 eV lower.", "−2": "It found no state more than 0.05 eV lower."}}, "g0w0": {"method": "Our DFT code ran G₀W₀ from r²SCAN, without spin–orbit coupling, on the host's own cell, with a k-mesh of 4×4×4, and on the defect's closed shells, with the supercell's 54 sites and one k-point. A closed shell's quasiparticle gives the level with the atoms held, and our own code corrects that for the cell's size, taking its charge as a point. VASP's energy of the relaxation that follows is added where an electron leaves, and subtracted where one arrives. A level that takes several electrons at once is the mean of its steps. These levels weren't converged in the cell's size or checked against measurements, and a d or f level can depend strongly on the functional from which G₀W₀ starts.", "host's_gap_eV": 2.77, "levels": {"(−1/−2)": {"r²SCAN's_level_as_percent_of_HSE06's_gap": 53, "G₀W₀'s_level_above_its_valence_band_eV": 1.36, "as_percent_of_its_gap": 49, "steps": [{"from_charge": -2, "to_charge": -1, "G₀W₀'s_level_with_the_atoms_held_eV": 1.14, "r²SCAN's_relaxation_energy_eV": 0.28, "change_in_a_larger_supercell_eV": -0.05}]}}}}, "HSE06": {"method": {"name": "HSE06 supercell at one k-point, with the atoms relaxed from where r²SCAN left them after a search in PBEsol, and corrected for its size, with r²SCAN's changes of energy in a larger supercell of 128 atoms", "program": "Our DFT code, after the semilocal runs in VASP 6.6.1, with our own scripts for the search, the relaxations and the size correction", "known_error": "As it's run here, against 18 measured levels of s and p elements on a site (13 in Si or Ge), this method was 0.08 eV off on average, or 9% of the gap (36% at worst), and mostly too high, where guessing mid-gap is 32% off. That passed our mark. The tests of the method as it's run here weren't blind: the calculation, and our rules for which values count, were refined after results on those cases had been seen, though nothing was fitted to them."}, "values": {"host_band_gap_eV": 2.42, "stable_charges": [0, -1, -2], "further_charges_may_be_stable": true, "transition_levels": [{"charges": "0/-1", "above_valence_band_eV": 0.49, "below_conduction_band_eV": 1.93}, {"charges": "-1/-2", "above_valence_band_eV": 1.24, "below_conduction_band_eV": 1.18}], "capture_of_a_carrier": {"charge_before": -2, "captures": "hole", "zero_phonon_line_eV": 1.24, "relaxation_energy_eV": 0.38, "mean_phonon_energy_meV": 32, "huang_rhys_factor": 12.1, "classical_barrier_to_nonradiative_capture_eV": 0.49, "emission_peak_if_radiative_eV": 0.86, "emission_width_at_300_K_eV": 0.35}}}, "DD-RSH-CAM": {"method": {"name": "DD-RSH-CAM supercell at one k-point, with the atoms relaxed from where r²SCAN left them after a search in PBEsol, and corrected for its size, with r²SCAN's changes of energy in a larger supercell of 128 atoms", "program": "Our DFT code, after the semilocal runs in VASP 6.6.1, with our own scripts for the search, the relaxations and the size correction", "known_error": "As it's run here, against 16 measured levels of s and p elements on a site (13 in Si or Ge), this method was 0.10 eV off on average, or 10% of the gap (42% at worst), and mostly too high, where guessing mid-gap is 31% off. That passed our mark. It gave no value for 2 more. The tests of the method as it's run here weren't blind: the calculation, and our rules for which values count, were refined after results on those cases had been seen, though nothing was fitted to them."}, "values": {"host_band_gap_eV": 3.08, "stable_charges": [0, -1, -2], "further_charges_may_be_stable": true, "transition_levels": [{"charges": "0/-1", "above_valence_band_eV": 0.93, "below_conduction_band_eV": 2.15}, {"charges": "-1/-2", "above_valence_band_eV": 1.71, "below_conduction_band_eV": 1.37}], "capture_of_a_carrier": {"charge_before": -2, "captures": "hole", "zero_phonon_line_eV": 1.71, "relaxation_energy_eV": 0.48, "mean_phonon_energy_meV": 33, "huang_rhys_factor": 14.6, "classical_barrier_to_nonradiative_capture_eV": 0.8, "emission_peak_if_radiative_eV": 1.24, "emission_width_at_300_K_eV": 0.39}}}}, "agreement": "The functionals r²SCAN, HSE06 and DD-RSH-CAM agree that this defect can turn negative (an acceptor level), and that it is stable at a charge of 0, −1 and −2. A level counts here however deep it is, and needn't dope the crystal. Further charges may be stable in each. Of the levels that can be compared, (0/−1) differs most: r²SCAN, HSE06 and DD-RSH-CAM put it 9%, 20% and 30% of the way up their gaps, and differ by 21% of the gap. These results aren't independent: the hybrids start from r²SCAN's structures and spins, or from each other's, and try no other charge, and r²SCAN takes HSE06's band edges.", "formation_energy_from_the_elements_in_mid_gap": {"about": "The guest comes from its element at 0 K, and any atom that it replaces returns to its own, so no compound limits their chemical potentials. The Fermi level is in the middle of HSE06's gap, and each method has its own lowest charge there. The elements have r²SCAN's structures and magnetic orders in each method, but for weak moments and moves worth under 0.05 eV, and any change that r²SCAN found in a larger supercell is added in each. Unless it's noted otherwise, the r²SCAN and rev-vdW-DF2 values are VASP's, shifted by our DFT code's difference from it on single points in r²SCAN. The HSE06 value comes from the same code and supercells as its levels, with no dispersion forces. The rev-vdW-DF2 value comes from single points in VASP on r²SCAN's structures and spins, at each charge within 0.5 eV of the lowest in r²SCAN. HSE06's and rev-vdW-DF2's formation energies haven't been checked against measurements.", "r²SCAN": {"program": "VASP, shifted towards our DFT code", "charge": -1, "energy_eV": 5.51}, "HSE06": {"program": "our DFT code", "charge": -1, "energy_eV": 5.82, "by_charge_with_fermi_level_at_valence_band_top_eV": {"0": 6.54, "−1": 7.03, "−2": 8.28}}, "rev-vdW-DF2": {"program": "VASP, shifted towards our DFT code", "charge": -1, "energy_eV": 4.95}, "agreement": {"on_the_sign": "they agree", "spread_eV": 0.87, "spread_as_percent_of_the_mean_size": 16}}, "explaining_quantities": {"about": "These are for the first supercell, and the charges that came out stable, except those whose energy is only an estimate. Each functional relaxes from the last one's structure, and stops once it's predicted to gain under 8 meV more (16 in r²SCAN, after its first step), so distances may be a few hundredths of an Å off its own minimum, or still the last one's. One k-point can split bonds that should be equal, by as much as 6% for a soft centre in a narrow gap, and so a splitting of that size doesn't show a real distortion. A guest's move off its site may be false too. Orbitals are Kohn–Sham ones at the supercell's one k-point, which misses the band edges, and count from that functional's own valence-band top with no correction for the cell's charge, so they aren't transition levels. The nearest atoms needn't all be bonded.", "host_band_edges_on_r²SCAN's_structure_with_the_mean_potentials_aligned": {"r²SCAN": {"valence_band_top_eV": 0.0, "conduction_band_bottom_eV": 1.87}, "HSE06": {"valence_band_top_eV": -0.34, "conduction_band_bottom_eV": 2.08}}, "host_static_permittivity_in_r²SCAN_principal_values": [9.5, 9.5, 9.5], "r²SCAN": {"moments_and_shares": "within VASP's atomic spheres", "nearest_atoms_of_the_replaced_atom_Å": {"Zn": [2.45, 2.45, 2.46, 2.46]}, "by_charge": {"0": {"nearest_atoms_Å": {"Zn": [2.0, 2.02, 2.05, 2.06]}, "guest_off_its_site_Å": 0.03, "largest_move_of_a_host_atom_Å": 0.47, "the_cell's_moment_μB": 2, "moment_on_the_guest_μB": 0.41, "highest_filled_orbital": {"eV": -0.02, "percent_on_the_guest": 4}, "lowest_empty_orbital": {"eV": 0.18, "percent_on_the_guest": 12}}, "-1": {"nearest_atoms_Å": {"Zn": [1.97, 1.98, 2.03, 2.03]}, "guest_off_its_site_Å": 0.06, "largest_move_of_a_host_atom_Å": 0.49, "the_cell's_moment_μB": 1, "moment_on_the_guest_μB": 0.27, "highest_filled_orbital": {"eV": 0.03, "percent_on_the_guest": 5}, "lowest_empty_orbital": {"eV": 0.67, "percent_on_the_guest": 24}}, "-2": {"no_atom_moved_in_this_functional": true, "nearest_atoms_Å": {"Zn": [1.95, 1.95, 1.96, 1.96]}, "guest_off_its_site_Å": 0.02, "largest_move_of_a_host_atom_Å": 0.51, "the_cell's_moment_μB": 0, "highest_filled_orbital": {"eV": 0.45, "percent_on_the_guest": 20}, "lowest_empty_orbital": {"eV": 3.0, "percent_on_the_guest": 2}}}}, "HSE06": {"moments_and_shares": "Hirshfeld's and Voronoi's, in our DFT code", "nearest_atoms_of_the_replaced_atom_Å": {"Zn": [2.45, 2.45, 2.46, 2.46]}, "by_charge": {"0": {"nearest_atoms_Å": {"Zn": [2.06, 2.09, 2.21, 2.21]}, "guest_off_its_site_Å": 0.1, "largest_move_of_a_host_atom_Å": 0.38, "the_cell's_moment_μB": 2, "moment_on_the_guest_μB": 1.01, "highest_filled_orbital": {"eV": -0.09, "percent_on_the_guest": 2}, "lowest_empty_orbital": {"eV": 1.02, "percent_on_the_guest": 40}}, "-1": {"nearest_atoms_Å": {"Zn": [1.98, 1.99, 2.05, 2.06]}, "guest_off_its_site_Å": 0.08, "largest_move_of_a_host_atom_Å": 0.49, "the_cell's_moment_μB": 1, "moment_on_the_guest_μB": 0.47, "highest_filled_orbital": {"eV": -0.02, "percent_on_the_guest": 6}, "lowest_empty_orbital": {"eV": 1.3, "percent_on_the_guest": 39}}, "-2": {"nearest_atoms_Å": {"Zn": [1.95, 1.96, 1.96, 1.96]}, "guest_off_its_site_Å": 0.02, "largest_move_of_a_host_atom_Å": 0.5, "the_cell's_moment_μB": 0, "highest_filled_orbital": {"eV": 0.4, "percent_on_the_guest": 27}, "lowest_empty_orbital": {"eV": 3.62, "percent_on_the_guest": 2}}}}, "DD-RSH-CAM": {"moments_and_shares": "Hirshfeld's and Voronoi's, in our DFT code", "nearest_atoms_of_the_replaced_atom_Å": {"Zn": [2.45, 2.45, 2.46, 2.46]}, "by_charge": {"0": {"nearest_atoms_Å": {"Zn": [2.08, 2.12, 2.26, 2.26]}, "guest_off_its_site_Å": 0.1, "largest_move_of_a_host_atom_Å": 0.36, "the_cell's_moment_μB": 2, "moment_on_the_guest_μB": 1.14, "highest_filled_orbital": {"eV": -0.1, "percent_on_the_guest": 2}, "lowest_empty_orbital": {"eV": 1.75, "percent_on_the_guest": 44}}, "-1": {"nearest_atoms_Å": {"Zn": [2.01, 2.01, 2.08, 2.09]}, "guest_off_its_site_Å": 0.11, "largest_move_of_a_host_atom_Å": 0.48, "the_cell's_moment_μB": 1, "moment_on_the_guest_μB": 0.54, "highest_filled_orbital": {"eV": -0.01, "percent_on_the_guest": 7}, "lowest_empty_orbital": {"eV": 2.11, "percent_on_the_guest": 42}}, "-2": {"nearest_atoms_Å": {"Zn": [1.96, 1.96, 1.96, 1.96]}, "guest_off_its_site_Å": 0.02, "largest_move_of_a_host_atom_Å": 0.5, "the_cell's_moment_μB": 0, "highest_filled_orbital": {"eV": 0.52, "percent_on_the_guest": 33}, "lowest_empty_orbital": {"eV": 4.28, "percent_on_the_guest": 2}}}}}, "structure": {"host": {"relaxed_in": "r²SCAN", "relaxed_by": "our DFT code", "cell": {"a": 5.667}, "sites": [["Zn", "4a", 0, 0, 0], ["Se", "4c", 0.25, 0.25, 0.25]], "starting_structure": "a measured one from the Crystallography Open Database"}, "defect_in_r²SCAN": {"supercell_vectors_Å": [[-8.5, 0.0, 8.5], [0.0, 8.5, 8.5], [-8.5, 8.5, 0.0]], "the_16_nearest_atoms_from_the_guest_by_charge_Å": {"0": [["Zn", 1.2, -1.03, 1.22], ["Zn", -1.23, -1.0, -1.25], ["Zn", -1.23, 1.13, 1.19], ["Zn", 1.18, 1.13, -1.24], ["Se", 2.77, -2.75, 0.02], ["Se", 0.02, -2.76, 2.77], ["Se", -2.79, -2.74, -0.05], ["Se", 2.76, 2.78, -0.05], ["Se", -0.05, 2.78, 2.76], ["Se", -0.05, -2.75, -2.8], ["Se", -2.8, 2.78, 0.02], ["Se", 0.02, 2.78, -2.8], ["Se", 2.81, 0.02, 2.81], ["Se", -2.83, 0.0, 2.8], ["Se", 2.8, 0.0, -2.84], ["Se", -2.84, 0.02, -2.84]], "-1": [["Zn", -1.14, -1.11, -1.17], ["Zn", 1.14, -1.12, 1.17], ["Zn", -1.08, 1.32, 1.1], ["Zn", 1.08, 1.32, -1.1], ["Se", -2.75, 0.1, 2.76], ["Se", 2.76, 0.1, -2.76], ["Se", 2.8, -2.74, 0.03], ["Se", -2.8, -2.74, -0.03], ["Se", -0.02, -2.75, -2.81], ["Se", 0.02, -2.75, 2.81], ["Se", -2.79, 0.01, -2.79], ["Se", 2.79, 0.02, 2.79], ["Se", -2.79, 2.86, 0.02], ["Se", 2.79, 2.86, -0.02], ["Se", 0.01, 2.86, -2.79], ["Se", -0.01, 2.86, 2.8]], "-2": [["Zn", 1.13, 1.12, -1.13], ["Zn", 1.12, -1.14, 1.13], ["Zn", -1.13, -1.14, -1.12], ["Zn", -1.14, 1.11, 1.14], ["Se", 0.04, 2.77, -2.78], ["Se", 2.78, 2.77, -0.03], ["Se", -2.79, 2.77, 0.05], ["Se", -2.79, -0.06, -2.77], ["Se", -0.05, 2.77, 2.8], ["Se", 2.78, -0.06, 2.79], ["Se", 2.8, 0.01, -2.79], ["Se", -0.03, -2.81, -2.79], ["Se", 2.79, -2.81, 0.03], ["Se", -2.81, 0.01, 2.81], ["Se", 0.02, -2.81, 2.8], ["Se", -2.8, -2.82, -0.02]]}}}, "notes": {"on all the methods": ["Charges from 0 to −2 were calculated, in a supercell of 54 atoms whose images lie 12.0 Å apart. There, at one mean-value k-point, away from Γ, VASP relaxed 21 defect structures with PBEsol, and then, with r²SCAN, the best at each charge that the defect held. A relaxation stops, often at its first step in the second functional, once it is predicted to gain under 4 meV more in the first or 8 meV in the second (16 after its first step), and that gain is counted. One that runs out of steps may have up to 50 meV left. The size correction (after Kumagai and Oba) uses a static permittivity of 9.5. Of the structures in PBEsol, 12 began from random distortions, at charges of 0, −1 and −2. Where PBEsol left other forms near the best there, the lowest few were relaxed in r²SCAN too. That stage found no clearly lower state that is counted.", "No run was made at a positive charge, since the search stops where PBEsol shows no level of the defect's own for more holes, so such a state isn't ruled out.", "Only the nearest neighbours are listed, so longer bonds may be left out.", "Every value leaves out spin–orbit coupling, which in r²SCAN narrows the host's gap by 0.12 eV (7%).", "The host was relaxed with its symmetry kept. On a coarser k-mesh that both codes took, VASP's gap with the supercell's PAW files differs from our DFT code's in HSE06 by −0.020 eV (−0.8%), and in DD-RSH-CAM by −0.033 eV (−1.1%).", "DD-RSH-CAM's share of exact exchange comes from the electronic permittivity in r²SCAN, and wasn't made self-consistent. Fitted to the screening in the random-phase approximation on r²SCAN's bands, its inverse range is 1.23 Å⁻¹.", "The search can still miss a lower structure. In 91 settled defects of a random sample, twelve further random starting structures at each charge that they held lowered the least energy at some Fermi level by over 0.1 eV in 11, in r²SCAN's first supercell. The median of those falls was 0.4 eV (17% of the gap), and the largest 1.9 eV. Counting unstable charges too, 27 of 424 states fell by over 0.1 eV. This record's values include no such further random structures.", "To scale any error here, 0.1 eV is 4.1% of this crystal's gap in HSE06. The tests and other runs of ours that the methods' notes cite mostly used earlier builds of the programs."], "on r²SCAN": ["Aligned by the mean electrostatic potential, HSE06's valence-band top lies 0.34 eV below r²SCAN's, and its conduction-band bottom 0.21 eV above r²SCAN's, whose gap is 1.87 eV with the supercell's settings. Unless it is said below, a deep level stays put while those edges move, so its depth changes by that edge's shift.", "With r²SCAN, VASP also relaxed the states that are stable or nearly so in a larger supercell, of 128 atoms whose images lie 16.0 Å apart, and corrected them likewise. That changed their energies by +0.01 eV at 0, +0.02 eV at −1, +0.04 eV at −1 with the hole trapped and −0.03 eV at −2. The results include those changes, while the structures and the relaxation that follows a capture are the first cell's. Any other charge takes the change of the nearest one that was repeated without a trapped carrier. Counting from the valence-band top, the first cell alone gave (0/−1) unsettled at 0.18 eV; (−1/−2) at 1.36 eV.", "At a charge of 0 the hole has a wide orbital made of the band's own states, so that hole's energy is counted from the valence-band top, and moves with it from r²SCAN to HSE06.", "At a charge of −2, it has 4 Zn at 1.96 Å, where Se had 4 Zn at 2.45 Å. At a charge of −1, with one unpaired electron and 39% of the atoms' spin on one C, it has 4 Zn at 1.97 to 2.03 Å, where Se had 4 Zn at 2.45 Å. At a charge of 0, with two unpaired electrons, it has 4 Zn at 2.00 to 2.06 Å, where Se had 4 Zn at 2.45 Å.", "At a charge of −2 the defect can capture a hole from the valence-band top, which frees 1.29 eV. The atoms then move, by 2.3 amu^½ Å in mass-weighted distance, and give 0.28 eV to phonons, so the emission peaks at 1.02 eV. Of that relaxation, 0.09 eV is the correction for the cell's size, mostly for the ions' polarisation beyond it. The motion and its forces are only those within the cell. The two states' parabolas cross 0.94 eV up, which is the classical barrier to capture without light. Any error in HSE06's gap passes into these energies. With the atoms held, the captured hole's level lies near its band as the supercell's own run has that, which needn't be at the edge from which these energies count. So it may be mixed with that band's states, which would weaken the forces, and the phonons' energy, the Huang–Rhys factor and any emission's width aren't settled. In our tests of an earlier version of this method in GaN, emission peaks were 0.15 to 0.9 eV too low, or 4 to 26% of its gap.", "The level (0/−1) is probably shallow, since nearly all of its depth is the correction for the cell's size. HSE06 often makes so wide a gap too narrow, by a few tenths of an eV or, in the widest, by over 2 eV, so levels may lie further from one edge or both than is given, and one just inside the true gap may be missed. The edges' error also passes into the formation energies of charged states, and of those with a shallow or localised carrier.", "The chemical potentials rest on energies at 0 K in r²SCAN, by our DFT code, of the elements, the host and any competing phases, each relaxed within its symmetry and searched for lower magnetic states in small cells. Those phases were picked from lists of known and predicted crystals by earlier calculations and learned potentials' estimates, so one may have been missed. Unmeasured cells that seem to be only the host with a little of the guest weren't counted."], "on HSE06": ["Our DFT code then relaxed the perfect cell and four of the defect's structures in HSE06, on the same lattice. The perfect cell's atoms hardly moved. The valence-band top is the perfect cell's highest level, moved by HSE06's step from its k-point to the true top, and the gap of 2.4 eV is HSE06's by our DFT code.", "At each structure's end our DFT code searched for a lower electronic state, with the net spin free. The atoms were held in that search, so it can miss a state that is lower only once they have moved. For the states that count it found none more than 0.03 eV lower.", "With r²SCAN, VASP also relaxed the states that are stable or nearly so in a larger supercell, of 128 atoms whose images lie 16.0 Å apart, and corrected them likewise. That changed their energies by +0.01 eV at 0, +0.02 eV at −1 and −0.03 eV at −2. HSE06 wasn't run in that cell, and its energies at those charges are given the same changes. Any other charge takes the change of the nearest one that was repeated without a trapped carrier. Where its own hole is spread and not trapped, that state takes the change of the one without it.", "As the Fermi level rises through the gap, the defect's charge goes from 0 to −1, then −2. (0/−1) lies 0.49 eV above the valence-band top and 1.93 eV below the conduction-band bottom. (−1/−2) lies 1.24 eV above the valence-band top and 1.18 eV below the conduction-band bottom. No positive state was found to be stable in the gap.", "Counting from the valence-band top, the study from r²SCAN's energies, in the same gap, has (0/−1) at 0.22 eV; (−1/−2) at 1.29 eV.", "At a charge of −2, it has 4 Zn at 1.96 Å, where Se had 4 Zn at 2.45 Å. At a charge of −1, with one unpaired electron and 47% of the atoms' spin on one C, it has 4 Zn at 1.98 to 2.06 Å, where Se had 4 Zn at 2.45 Å. At a charge of 0, with two unpaired electrons and 50% of the atoms' spin on one C, it has 4 Zn at 2.06 to 2.21 Å, where Se had 4 Zn at 2.45 Å.", "The defect's own relaxation in HSE06 gained 0.15 eV at 0, 0.01 eV at −1 and 0.00 eV at −2.", "At a charge of −2 the defect can capture a hole from the valence-band top, which frees 1.24 eV. The atoms then move, by 2.8 amu^½ Å in mass-weighted distance, and give 0.38 eV to phonons, so the emission peaks at 0.86 eV. Of that relaxation, 0.09 eV is the correction for the cell's size, mostly for the ions' polarisation beyond it. The motion and its forces are only those within the cell. By the forces that set off that motion, the phonons' mean energy is 32 meV, and so the Huang–Rhys factor is 12. That makes the band 0.26 eV wide at half its height in the cold, and 0.35 eV at 300 K. The two states' parabolas cross 0.49 eV up, which is the classical barrier to capture without light. Any error in HSE06's gap passes into these energies. Stiff modes rule the phonons' mean energy, so the Huang–Rhys factor is a lower bound. This hybrid's light, as it's calculated here, wasn't checked against measurement.", "HSE06 often makes so wide a gap too narrow, by a few tenths of an eV or, in the widest, by over 2 eV, so levels may lie further from one edge or both than is given, and one just inside the true gap may be missed."], "on DD-RSH-CAM": ["Our DFT code then relaxed the perfect cell and four of the defect's structures in DD-RSH-CAM, on the same lattice. The perfect cell's atoms hardly moved. The valence-band top is the perfect cell's highest level, moved by DD-RSH-CAM's step from its k-point to the true top, and the gap of 3.1 eV is DD-RSH-CAM's by our DFT code. DD-RSH-CAM's share of exact exchange falls from 100% at short range to 16% at long range, which is the inverse of the crystal's electronic permittivity, and is half way between at 0.4 Å.", "At each structure's end our DFT code searched for a lower electronic state, with the net spin free. The atoms were held in that search, so it can miss a state that is lower only once they have moved. For the states that count it found none more than 0.03 eV lower.", "With r²SCAN, VASP also relaxed the states that are stable or nearly so in a larger supercell, of 128 atoms whose images lie 16.0 Å apart, and corrected them likewise. That changed their energies by +0.01 eV at 0, +0.02 eV at −1 and −0.03 eV at −2. DD-RSH-CAM wasn't run in that cell, and its energies at those charges are given the same changes. Any other charge takes the change of the nearest one that was repeated without a trapped carrier. Where its own hole is spread and not trapped, that state takes the change of the one without it.", "As the Fermi level rises through the gap, the defect's charge goes from 0 to −1, then −2. (0/−1) lies 0.93 eV above the valence-band top and 2.15 eV below the conduction-band bottom. (−1/−2) lies 1.71 eV above the valence-band top and 1.37 eV below the conduction-band bottom. No positive state was found to be stable in the gap.", "Counting from the valence-band top, the study from r²SCAN's energies, in HSE06's gap of 2.4 eV, has (0/−1) at 0.22 eV; (−1/−2) at 1.29 eV. That puts (0/−1) 2.20 eV and (−1/−2) 1.13 eV below HSE06's conduction-band bottom.", "At a charge of −2, it has 4 Zn at 1.96 Å, where Se had 4 Zn at 2.45 Å. At a charge of −1, with one unpaired electron and 53% of the atoms' spin on one C, it has 4 Zn at 2.01 to 2.09 Å, where Se had 4 Zn at 2.45 Å. At a charge of 0, with two unpaired electrons and 56% of the atoms' spin on one C, it has 4 Zn at 2.08 to 2.26 Å, where Se had 4 Zn at 2.45 Å.", "The defect's own relaxation in DD-RSH-CAM gained 0.32 eV at 0, 0.04 eV at −1 and 0.01 eV at −2.", "At a charge of −2 the defect can capture a hole from the valence-band top, which frees 1.71 eV. The atoms then move, by 3.5 amu^½ Å in mass-weighted distance, and give 0.48 eV to phonons, so the emission peaks at 1.24 eV. Of that relaxation, 0.09 eV is the correction for the cell's size, mostly for the ions' polarisation beyond it. The motion and its forces are only those within the cell. By the forces that set off that motion, the phonons' mean energy is 33 meV, and so the Huang–Rhys factor is 15. That makes the band 0.29 eV wide at half its height in the cold, and 0.39 eV at 300 K. The two states' parabolas cross 0.80 eV up, which is the classical barrier to capture without light. Any error in DD-RSH-CAM's gap passes into these energies. Stiff modes rule the phonons' mean energy, so the Huang–Rhys factor is a lower bound. This hybrid's light, as it's calculated here, wasn't checked against measurement."]}, "run_times": ["HSE06 single point, with a search for lower states, in our DFT code, 2 runs (54 atoms): 12 to 16 s each on one H200.", "HSE06 relaxation, with a search for lower states, in our DFT code, 5 runs (54 atoms): 9 to 25 s each on one H200.", "HSE06 band edges of the host in our DFT code (2 atoms): 9 s on 16 vCPUs (Intel Xeon).", "DD-RSH-CAM single point, with a search for lower states, in our DFT code, 2 runs (54 atoms): 18 to 24 s each on one H200.", "DD-RSH-CAM relaxation, with a search for lower states, in our DFT code, 5 runs (54 atoms): 12 to 40 s each on one H200.", "DD-RSH-CAM band edges of the host in our DFT code (2 atoms): 11 s on 16 vCPUs (Intel Xeon).", "HSE06 relaxation, with a search for lower states, in our DFT code (54 atoms): 1,840 s on 8 vCPUs (Intel Xeon).", "DD-RSH-CAM relaxation, with a search for lower states, in our DFT code (54 atoms): 2,575 s on 8 vCPUs (AMD EPYC).", "HSE06 single point of a reference in our DFT code, 2 runs (3 to 4 atoms): 16 to 19 s each on 8 vCPUs (AMD EPYC).", "r²SCAN single point, with a search for lower states, in our DFT code, 4 runs (54 atoms): 38 to 85 s each on 8 vCPUs (AMD EPYC, Intel Xeon).", "r²SCAN single point of a reference in our DFT code, 2 runs (3 to 4 atoms): 3 to 5 s each on 8 vCPUs (AMD EPYC).", "G₀W₀ of the host in our DFT code (2 atoms): 6 s on 16 vCPUs (AMD EPYC).", "G₀W₀ of a doped supercell in our DFT code (54 atoms): 172 s on 16 vCPUs (Intel Xeon)."]}